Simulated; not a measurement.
{"formula": "La6Mg23Te", "space_group": "Fm-3m", "property": "optical response and colour of a metal", "method": {"name": "r²SCAN", "program": "dft", "known_error": "In our tests on 21 metals, its reflectance near 633 nm missed the measured one by 4 percentage points in the median, but by 19 to 28 in copper, TiN and AuAl₂, and in an earlier test by 38 in VN."}, "notes": ["The spectrum is that of independent particles, without local fields or spin–orbit coupling. The free electrons' damping isn't calculated, but taken as 0.1 eV. The transitions between bands are smeared by 0.1 eV, and their lifetimes, which would smooth peaks and dips, are left out.", "A reflectance is a flat surface's at normal incidence, and the colour is that of its mirror reflection in daylight. They and ε are means over polarisations. The film is free-standing and has that mean ε, and the sunlight is AM1.5G. The sphere is far smaller than the wavelength, and a value for a range is a mean over photon energy.", "r²SCAN misplaces the f levels of La, so the transitions from or to them are unreliable.", "The lowest plasmon is taken as the first energy at which ε₁ rises through zero with an ε₂ under 2, or under 5 if that zero is sharp. The strongest peak of energy loss can lie far higher. Over 8 eV ε₁ often grazes zero, so the plasmon can be many eV wide, and another zero could have counted. Its energy hasn't been tested against measurement."], "values": {"unscreened_plasma_energy_of_free_electrons_eV": 1.84, "lowest_plasmon_eV": 10.84, "interband_onset_eV": null, "reflectance_percent": {"450 nm": 60, "550 nm": 68, "633 nm": 68, "650 nm": 68}, "permittivity_at_633_nm": {"ε1": -12, "ε2": 20}, "interband_ε2": {"0.5 eV": 75, "0.75 eV": 70, "1 eV": 51, "1.25 eV": 39, "1.5 eV": 32, "2 eV": 19, "3 eV": 9.1, "5 eV": 3.1}, "plasmonic_quality_−ε1/ε2_at_633_nm": 0.64, "colour_CIELAB": {"L*": 85, "a*": -1, "b*": 6, "C*": 6}, "sunlight_absorbed_by_an_opaque_piece_percent": 34, "daylight_through_a_10_nm_film_percent": 26, "absorption_of_a_small_sphere_in_water_um2_per_um3": {"400 to 700 nm": 20, "700 to 1350 nm": 3.9}, "mean_interband_ε2_from_800_to_2500_nm": 53}, "structure": {"cell": {"a": 14.694}, "sites": [["La", "24e", 0.2818, 0, 0], ["Mg", "4a", 0, 0, 0], ["Mg", "24d", 0, 0.25, 0.25], ["Mg", "32f", 0.124, 0.124, 0.124], ["Mg", "32f", 0.3279, 0.3279, 0.3279], ["Te", "4b", 0.5, 0.5, 0.5]], "relaxed_in": "r²SCAN", "starting_structure": "a guess, made by putting other elements into another crystal's structure, and relaxing or resizing it with learned potentials"}, "ground_state": {"method": "r²SCAN", "program": "dft", "energy_above_hull_meV_per_atom": 0, "magnetic_order": "none"}, "notes_on_the_results": {"notes": ["The mean ε₁ first rises through zero at 0.30 eV, but with an ε₂ of 101 that is too damped to count as a plasmon. The lowest zero that is sharp, or has little loss, is the plasmon at 10.84 eV.", "The mean ε₂ of the transitions between bands is already over 1 at 0.3 eV, the lowest energy that is looked at, so no onset is given. A clear window, in which it stays under 1 just above the plasmon, is looked for only where the plasmon lies under 5 eV.", "The absorption of a small sphere of it in water has no strong, clear peak between 0.5 and 5 eV, but rises to 168 μm² per μm³ by 5 eV. The sphere's plasmon needs ε₁ near −3.5 and a small ε₂."]}, "run_times": {"this_property": ["r²SCAN single point with independent-particle optics (30 atoms, 5×5×5 k-mesh, 446 bands, k·p interpolation between the k-points): 58 s on 16 vCPUs (AMD EPYC)."]}}